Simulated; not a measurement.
{"formula": "Sc6Mn2Bi", "space_group": "Immm", "property": "altermagnetism and spin splitting", "method": {"name": "r²SCAN", "program": "dft", "known_error": "Its classing of a given order agreed with a second analysis for all 137 antiferromagnets in our tests, so it is as sure as the calculated order and structure."}, "notes": ["These values belong to the calculated collinear order, which may well not be the real one, and another order would have others.", "The values leave out spin–orbit coupling.", "The remaining notes are on the crystal's structure and ground state.", "r²SCAN can give a metal moments that are too large, or that the real one lacks, and can choose the wrong order."], "caution": "The crystal's structure or ground state is in some doubt; see the notes after the results.", "structure": {"cell": {"a": 9.042, "b": 9.322, "c": 9.511}, "sites": [["Sc", "8l", 0, 0.2123, 0.1897], ["Sc", "8m", 0.274, 0, 0.2425], ["Sc", "8n", 0.3099, 0.2804, 0], ["Mn", "4e", 0.1284, 0, 0], ["Mn", "4i", 0, 0, 0.3814], ["Bi", "2b", 0, 0.5, 0.5], ["Bi", "2d", 0.5, 0, 0.5]], "relaxed_in": "r²SCAN", "starting_structure": "a calculated one from the Alexandria database"}, "values": {"is_altermagnet": false, "largest_spin_moment_within_a_sphere_μB": 3.16}, "ground_state": {"method": "r²SCAN", "program": "dft", "energy_above_hull_meV_per_atom": 84, "magnetic_order": "antiferromagnetic"}, "notes_on_the_results": {"notes": ["In the calculated order, spins are opposed in all of the Mn2–Mn2 pairs at 2.26 Å and in all of the Mn1–Mn1 pairs at 2.32 Å. An element's sites are numbered as they come in the structure. The real crystal's pattern can be another.", "It isn't an altermagnet, since an inversion takes one spin's atoms to the other's, which makes the two spins' bands the same at every k-point. None of the orders that were searched is one.", "The remaining notes are on the crystal's structure and ground state.", "In its magnetic order, a distortion shifts atoms by up to 0.03 Å, which is averaged out in the structure that is given."]}}